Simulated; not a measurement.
{"formula": "V3F10", "space_group": "Pmma", "property": "plasma frequency and Fermi velocity", "method": {"name": "r²SCAN+U (U = 1 eV on V)", "program": "The DFT code and BoltzTraP2 26.3.1", "known_error": "In our tests on 28 metals, its plasma frequencies missed the measured ones by 13% in the median and were mostly too high, most of all in the magnets Fe and FeSn, at 1.7 and 2.6 times the measured."}, "notes": ["BoltzTraP2 interpolated the bands from 728 irreducible k-points. The sums over the Fermi surface are at 300 K, without spin–orbit coupling. The plasma frequency is Drude's, unscreened. All electrons are taken to have one mean free path λ, which isn't calculated. Correlations that make electrons heavier are left out.", "These figures depend on the U, and this method can leave a real Mott insulator metallic.", "These are the figures of the magnetic order that is given, and can change much with that order.", "The remaining notes are on the crystal's structure and ground state.", "r²SCAN+U can choose the wrong magnetic order, or give one to a crystal that really has none."], "caution": "Some of these results are doubtful; see the notes after them.", "structure": {"cell": {"a": 7.481, "b": 7.089, "c": 6.323}, "sites": [["V", "2a", 0, 0, 0], ["V", "4h", 0, 0.2736, 0.5], ["F", "2c", 0, 0, 0.5], ["F", "2e", 0.25, 0, 0.0799], ["F", "4j", 0.0507, 0.5, 0.6655], ["F", "4k", 0.25, 0.271, 0.4225], ["F", "8l", 0.0508, 0.1904, 0.8016]], "relaxed_in": "r²SCAN+U (U = 1 eV on V)", "starting_structure": "a calculated one from the Materials Project"}, "values": {"plasma_frequency_eV": 1.08, "rms_fermi_velocity_1e5_m_per_s": 1.51, "resistivity_times_mean_free_path_1e-16_ohm_m2": 67.2, "lowest_plasma_frequency_eV": 0.18, "highest_plasma_frequency_eV": 1.6, "resistivity_times_mean_free_path_along_best_axis_1e-16_ohm_m2": 31.7, "resistivity_times_mean_free_path_along_worst_axis_1e-16_ohm_m2": null, "spin_polarisation_of_current_percent": 100}, "ground_state": {"method": "r²SCAN+U", "program": "dft", "energy_above_hull_meV_per_atom": 55, "magnetic_order": "ferromagnetic"}, "notes_on_the_results": {"notes": ["The plasma frequency is 1.60 eV along a, 0.94 along b and 0.18 along c, with a root mean square of 1.08.", "The resistivity times λ is 31.7 × 10⁻¹⁶ Ω m² along a, 79.3 along b and 2100 along c, with a harmonic mean of 67.2. A product of over 999 isn't given as a value, since it is only rough, and the k-mesh's noise can make it far too low.", "The mean plasma frequency is 1.08 eV for the majority spin and 0.00 eV for the minority spin, which add in squares. In these sums the two spins have 0.25 and 0.00 states per eV and atom. With one relaxation time, the current's spin polarisation is 100%, in favour of the majority spin.", "A plasma frequency under 0.2 eV may be mostly the k-mesh's noise.", "The remaining notes are on the crystal's structure and ground state.", "The ground state's Fermi level lies about 0.4 eV below a gap of about 0.6 eV, with 2 holes between them for every 26 atoms.", "The crystal comes out as a metal with its U, which suits insulators: a U favours moments, and an order of charges or orbitals that would open a gap can be missed."]}, "run_times": {"this_property": ["r²SCAN+U single point with band energies, 8 runs (26 atoms, 256 k-points, spin-polarised): from 52 s (bands at 128 k-points) to 2.4 min (bands at 320 k-points) on 16 vCPUs, summing to 13 min.", "BoltzTraP2, band interpolation and Boltzmann transport, 4 runs (26 atoms, 7 bands): from 3 s (300 irreducible k-points) to 6 s (728 irreducible k-points) on 4 vCPUs (AMD EPYC), summing to 17 s.", "Together these used 3.5 vCPU-hours."]}}